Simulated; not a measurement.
{"formula": "Ta3VO8", "space_group": "Cm", "property": "electric field gradients and quadrupole couplings", "method": {"name": "r²SCAN+U (U = 1 eV on V)", "program": "dft", "known_error": "In our tests on 74 crystals, none a known magnet or with a U, 83 quadrupole couplings lay typically 10% from the measured ones, but small ones can be far off, and in four salts with nearly degenerate d orbitals Fe's Mössbauer splittings were mostly 1.6 to 3 times too large."}, "notes": ["The gradients are for atoms at rest. Vzz is the tensor's principal value of largest size. A coupling is the size of eQVzz/h, for the isotope's tabulated quadrupole moment Q (Stone, IAEA, INDC(NDS)-0833, 2021). A site's number counts its element's sites in the structure's order.", "Spin–orbit coupling is left out, which can move the gradients at and beside Ta. In our tests it moved some heavy elements' by next to nothing, and Bi's in Bi₂Se₃ by over half.", "The gradients are those of the magnetic state, whose order, uneven filling of the orbitals or slight distortion can give a site a gradient or an asymmetry that the structure's symmetry forbids. Where it makes a site's atoms differ, the largest is given. An NQR line leaves out the hyperfine field of that order, which would split it.", "The remaining notes are on the crystal's structure and ground state.", "r²SCAN+U can choose the wrong magnetic order, or give one to a crystal that really has none."], "caution": "Some of these results are doubtful; see the notes after them.", "structure": {"cell": {"a": 12.37, "b": 4.004, "c": 6.695, "beta": 106.72}, "sites": [["Ta", "2a", 0, 0, 0], ["Ta", "2a", 0.1054, 0, 0.5918], ["Ta", "2a", 0.3169, 0, 0.0196], ["V", "2a", 0.4146, 0, 0.6052], ["O", "2a", 0.0642, 0, 0.2916], ["O", "2a", 0.1494, 0, 0.9386], ["O", "2a", 0.2625, 0, 0.673], ["O", "2a", 0.3531, 0, 0.2974], ["O", "2a", 0.4785, 0, 0.9572], ["O", "2a", 0.586, 0, 0.5971], ["O", "2a", 0.8287, 0, 0.9802], ["O", "2a", 0.9556, 0, 0.669]], "relaxed_in": "r²SCAN+U (U = 1 eV on V)", "starting_structure": "a calculated one from the Alexandria database"}, "values": {"sites": {"Ta1": {"Vzz_1e21_V_per_m2": -10.3, "asymmetry": 0.31, "isotope": "181Ta", "quadrupole_coupling_size_MHz": 793, "highest_NQR_line_MHz": 168}, "Ta2": {"Vzz_1e21_V_per_m2": 16.6, "asymmetry": 0.59, "isotope": "181Ta", "quadrupole_coupling_size_MHz": 1274, "highest_NQR_line_MHz": 263}, "Ta3": {"Vzz_1e21_V_per_m2": 17.7, "asymmetry": 0.99, "isotope": "181Ta", "quadrupole_coupling_size_MHz": 1355, "highest_NQR_line_MHz": 260}, "V": {"Vzz_1e21_V_per_m2": 0.8, "asymmetry": 0.71, "Vzz_axis": "at 30° to its shortest bond (to O)", "isotope": "51V", "quadrupole_coupling_size_MHz": 1.0, "highest_NQR_line_MHz": 0.203}, "O1": {"Vzz_1e21_V_per_m2": 1.38, "asymmetry": 0.33, "isotope": "17O", "quadrupole_coupling_size_MHz": 0.856, "highest_NQR_line_MHz": 0.252}, "O2": {"Vzz_1e21_V_per_m2": 2.36, "asymmetry": 0.68, "isotope": "17O", "quadrupole_coupling_size_MHz": 1.46, "highest_NQR_line_MHz": 0.407}, "O3": {"Vzz_1e21_V_per_m2": 2.11, "asymmetry": 0.17, "isotope": "17O", "quadrupole_coupling_size_MHz": 1.3, "highest_NQR_line_MHz": 0.389}, "O4": {"Vzz_1e21_V_per_m2": 1.75, "asymmetry": 0.93, "isotope": "17O", "quadrupole_coupling_size_MHz": 1.08, "highest_NQR_line_MHz": 0.289}, "O5": {"Vzz_1e21_V_per_m2": -2.21, "asymmetry": 0.53, "isotope": "17O", "quadrupole_coupling_size_MHz": 1.37, "highest_NQR_line_MHz": 0.391}, "O6": {"Vzz_1e21_V_per_m2": 2.71, "asymmetry": 0.57, "isotope": "17O", "quadrupole_coupling_size_MHz": 1.68, "highest_NQR_line_MHz": 0.476}, "O7": {"Vzz_1e21_V_per_m2": -3.82, "asymmetry": 0.08, "isotope": "17O", "quadrupole_coupling_size_MHz": 2.36, "highest_NQR_line_MHz": 0.708}, "O8": {"Vzz_1e21_V_per_m2": 0.48, "asymmetry": 0.34, "isotope": "17O", "quadrupole_coupling_size_MHz": 0.296, "highest_NQR_line_MHz": 0.087}}}, "ground_state": {"method": "r²SCAN+U", "program": "dft", "energy_above_hull_meV_per_atom": 95, "magnetic_order": "antiferromagnetic"}, "notes_on_the_results": {"notes": ["By Löwdin's projections, V's d orbitals hold 3.53 electrons, and dxy + dx²−y² − (dxz + dyz)/2 − dz² is +0.03, with z along the axis of Vzz. These counts move charge from anions to cations, so they compare only between sites with like neighbours, and to about 0.03 electron. A positive imbalance makes Vzz more positive, but uneven p orbitals, which aren't counted, often outweigh it.", "At Ta1, Ta2, Ta3, O1, O2, O3, O4, O5, O6, O7 and O8, a coarser mesh of k-points may change the gradient by up to a quarter, or by 0.04 × 10²¹ V/m² where it is small.", "Where the asymmetry is near 1, Vzz's sign and axis say little.", "The remaining notes are on the crystal's structure and ground state.", "The electrons with a U may settle in several states, and this is the lowest that a search found in this cell.", "The crystal comes out as a metal with its U, which suits insulators: a U favours moments, and an order of charges or orbitals that would open a gap can be missed."]}, "run_times": {"this_property": ["r²SCAN+U single point with electric field gradients, 2 runs (24 atoms, spin-polarised): 1.7 min (336 k-points) and 3.1 min (576 k-points) on 16 vCPUs (AMD EPYC).", "r²SCAN+U single point (24 atoms, 320 k-points, spin-polarised): 2.8 min on 16 vCPUs (AMD EPYC).", "Together these used 2.0 vCPU-hours."]}}